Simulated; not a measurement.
{"formula": "Ta5Mn4Co", "space_group": "P4/mmm", "property": "magnetic ground state among collinear orders", "method": {"name": "r²SCAN", "program": "dft", "known_error": "On metals of V to Ni other than oxides and halides in our tests, it told rightly whether a magnet has a net moment or is an antiferromagnet in 82 of 96, made strong magnets' net moments 14% too large on average, and gave moments to 13 of 22 that have no magnetic order. Its competing phases and elements may have used any of our builds. Put on one zero, their energies agreed within 0.13 meV per atom in nine of ten, but about one magnetic run in fifty ended in another state."}, "notes": ["The moments are spins alone, and a site's is that within a sphere whose radius is about 0.4 of its atom's shortest bond.", "A label such as Ta3 counts that element's sites, in the structure's order.", "The values with spin–orbit coupling rest on a further run, with no atom moved and the spins started along c. All the others leave it out.", "r²SCAN puts the magnetic metals Cr, Fe and Co too low in energy beside many of their compounds, so one that has been made can seem unstable, most of all where that element is among its competing phases.", "Plain r²SCAN's moments in the antiferromagnetic metals that we tested were about right where the measured ones are large, but 1 to 2 μB too high where those are about 2 μB or less. Plain r²SCAN also gives moments, small or large, to many metals that have no magnetic order."], "caution": "Some of these results are doubtful; see the notes after them.", "structure": {"cell": {"a": 3.05, "c": 15.252}, "sites": [["Ta", "1a", 0, 0, 0], ["Ta", "2g", 0, 0, 0.1993], ["Ta", "2g", 0, 0, 0.3983], ["Mn", "2h", 0.5, 0.5, 0.0997], ["Mn", "2h", 0.5, 0.5, 0.2995], ["Co", "1d", 0.5, 0.5, 0.5]], "relaxed_in": "r²SCAN", "starting_structure": "a calculated one from the Alexandria database"}, "values": {"magnetic_order": "antiferromagnetic", "kind_of_order_is_decided_in_this_method": false, "net_moment_μB_per_formula_unit": 0.0, "site_moments_μB": {"Ta3": [0.04, -0.04], "Co": [1.63, -1.63]}, "with_spin_orbit": {"sizes_of_spin_moments_μB": {"Co": 1.62}}, "without_it_on_the_same_k_points": {"sizes_of_spin_moments_μB": {"Co": 1.63}}, "list_of_orders": [{"order": "the ground state's order (spins opposed in half of the Co–Co pairs at 3.05 Å, half at 4.31 Å and none at 15.26 Å)", "energy_meV_per_magnetic_atom": -14.2}, {"order": "spins opposed in none of the Co–Co pairs at 3.05 Å, none at 4.31 Å and all at 15.26 Å", "energy_meV_per_magnetic_atom": -0.7}, {"order": "parallel spins", "energy_meV_per_magnetic_atom": 0}, {"order": "spins opposed in all of the Co–Co pairs at 3.05 Å, none at 4.31 Å and none at 15.26 Å", "energy_meV_per_magnetic_atom": 14.9}]}, "ground_state": {"method": "r²SCAN", "program": "dft", "energy_above_hull_meV_per_atom": 15}, "notes_on_the_results": {"notes": ["By their coarse meshes of k-points, the list's energies can be several meV off.", "The magnetic order is undecided, since the lowest states are too close to rank with confidence. One of them has a net moment of 1.7 μB per formula unit, and the values are for another. Spins are opposed in half of the Co–Co pairs at 3.05 Å and in half at 4.31 Å. The spins form (110) layers 2.2 Å apart, two up and two down.", "This is the lowest state found from 20 collinear starts. The list's distances and energies, per Co, are from rougher runs with fewer k-points, on the structure relaxed from parallel spins. With the two compared states relaxed and with the full k-points, this state lies 3.0 meV per Co below parallel spins. The list leaves out further states, from +15.4 up.", "By our own fit to the orders' energies, the couplings compete. So a non-collinear order, which this search leaves out, is likely to be lower."]}}